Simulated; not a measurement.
{"title": "A matched pair for the selective deposition of Mo: MoOCl₄, with no inhibitor, on Ru(0001) and on SiO₂", "precursor": "MoOCl₄ [tetrachlorooxomolybdenum]", "co-reactant": "H₂ [hydrogen]", "series": ["Selective deposition: MoOCl₄ [tetrachlorooxomolybdenum], with no inhibitor, on two surfaces. The first is each member in turn, and the second is amorphous SiO₂ with 4.1 OH per nm²", "Selective deposition: each precursor, with no inhibitor, on two surfaces. The first is bare Ru(0001), and the second is amorphous SiO₂ with 4.1 OH per nm²"], "method": "Plane-wave PAW DFT, on periodic slabs. Learned potentials quenched any glass and proposed the poses and paths, and r²SCAN+rVV10 refined the lowest, so it gives the structures, bond lengths and charges. The other functionals' energies are single points on those structures, with hybrids only where the slab has a gap. A lower pose or path may exist, and only a few sorts of first reaction were searched.", "known_errors": "Such calculations failed our test of whether they predict a measured selectivity. A kinetic rule, which we fixed beforehand, turned their energies into a call of growth on one surface, on the other, or with no selectivity. It was right for 22 of 50 published cases (44%), where always saying “no selectivity” is right for 25. Of the 25 selective cases it got 6 and had 3 backwards, and it called 9 of the other 25 selective. Where all the functionals agreed it was right for 19 of 38. On 24 further cases it got 11, as does that same guess. This tests the slabs, the energies and that rule together, and says nothing of any one energy's accuracy. The simpler comparisons of rates that are given here weren't tested themselves, and neither they nor the methods' agreement should be read as a forecast of whether or where a film grows. Each surface is one small, ideal patch, which is taken to stay as it is. A rate is that of the most reactive site that was found, however scarce, so a face with few such sites can seem as reactive as one with many. Steps, grain boundaries, dirt, later reactions, the precursor's decomposition in the gas and the growth of nuclei are left out, so a ratio of first steps' rates isn't a film's selectivity. This method's transition states missed our check against measurements: r²SCAN+rVV10 put 18 of 19, mostly of small molecules on silicon and metals, lower against the gas than experiments do, and was off by 0.38 eV on average (76% of their mean size, or 3.7 decades in a rate at 250 °C), and rev-vdW-DF2 by 0.30 eV (59%). A second check judged r²SCAN+rVV10's mean errors by pass marks that we fixed beforehand. Its measurements are mostly of small molecules, and its desorptions mostly of weakly bound ones, near 200 K. The 55 free-energy barriers to desorption from metals were 22% off, mostly too high, which passes, but is no better than guessing one value for all (rev-vdW-DF2 was 30% off, mostly too low, and misses). Without Au and Ag r²SCAN+rVV10's error is 32%, which would miss. The 31 on bare oxides and graphite were 18% off, which passes (rev-vdW-DF2 was 29% off, and misses). The 20 prefactors of desorption were 1.5 decades off, mostly too high, which only just passes, but is no better than guessing one value for all. The 16 free-energy barriers to a first reaction on metals were 26% off, mostly too low, which misses (rev-vdW-DF2 was 26% off, mostly too low, and misses). The 14 free-energy barriers to a layer's decomposition on metals were 51% off, mostly too high, which misses, and is no better than guessing one value for all (rev-vdW-DF2 was 50% off, and misses). The worst was four times too high, in a perfect layer that left its fragments no free site, and 3 more layers gave no value. The 10 chances that a precursor reacts at a collision were 4.2 decades off, too high in 8, which misses, and is no better than guessing one value for all (rev-vdW-DF2 was 4.0 decades off, too high in 8, and misses). About half of those references are our estimates from the dose that saturates a face, whereas the calculation is for its best site. The 12 chances that H₂ or CH₄ reacts at a collision with a metal were 1.6 decades off, too high in 12, which passes (rev-vdW-DF2 was 1.0 decades off, too high in 10, and passes). The 43 full layers' densities were 27% off, which misses. On metals the outcome was right for 42 of 43 molecules that react on heating, and 18 of 27 that leave whole, which misses. Another 5 of its slowest cases hadn't ended. No rate was checked for a precursor of Mo, Ru or Hf, on a native oxide, or for any precursor on a layer. The SiO₂ slab isn't in its lowest form. The values here count from the slab as it was prepared, unless they say otherwise.", "definitions": "Energies are electronic ones, in eV, with no zero-point term. A binding energy, a top and a reaction energy count from the surface and the molecule apart, and are negative where they lie lower. A reaction's top is its highest saddle, or what stands in for one, and its products may lie higher still. Its barrier is that top above the whole molecule's bound state, as it's given. No barrier was searched between that state and the gas or a path's start, so the desorption barrier is taken as the binding's size. A reaction's values are those of the site where its path was followed, and its product may lie lower at another. A table of the fastest reaction's rates takes each method's own fastest at each temperature. A star marks what is bound to the surface, and ·H a molecule or ligand that has taken up a hydrogen.", "rates": {"about": "Rates are by transition-state theory, from each named method's energies on r²SCAN+rVV10's structures, with a value for each temperature. The spread is the range of the methods' logarithms. rev-vdW-DF2 and optB88-vdW are close kin, so their agreement shows little. Gases are ideal, with their translation, rigid rotation, symmetry number and spin. Calculated vibrations are r²SCAN+rVV10's harmonic ones, of the whole molecule and of the surface's light atoms that it engages. A small imaginary one counts as real, and any under 50 cm⁻¹ is raised to that. Estimated vibrations come from a rule of ours, which turns a gas's rigid motions into soft vibrations and is fitted to calculated ones, so their prefactors are only typical ones. On 919 calculated states, most of them outside that fit, it misses the free energy's thermal part by 12% on average (about 13-fold in a rate at 280 °C), and by far more with bulky ligands, so it's shifted to match a like calculated state where there is one. Where H₂ meets a precursor's fragment, the estimate for a top or an added product is instead the median of the like calculated ones, which misses those by 7% on average. Every site is taken to cover 0.2 nm², to match the calculated one, to ignore its neighbours and to trap each molecule that strikes it while it's empty. Desorption follows from that by detailed balance. “At once” marks a constant over kT/h, about 10¹³ s⁻¹, where this theory fails and no spread is given. A reaction's rate is how fast an unreacted site is converted for good, if that were its only reaction. A product can fall back until its by-product leaves, or until a further step uses it up, which is assumed to take a second. Only the time that a site spends unreacted is counted, so a rate can exceed that step's. An H atom that splits off an arriving molecule on a metal is assumed not to return. The rate includes the wait for a molecule, so it can't exceed the collisions, and methods that all reach that limit may still differ on the barrier. Tunnelling, other conformers and a weakly bound molecule's free gliding are left out, so the spread isn't the whole error. These are single steps on an ideal face, and not rates of growth.", "celsius": [250, 400, 550], "pressures_Pa": {"precursor": 10, "co-reactant": 100}}, "surfaces": {"Ru(0001)": {"is": "bare Ru(0001)", "work_function_eV": {"r²SCAN+rVV10": 5.15}}, "SiO₂": {"is": "amorphous SiO₂ with 4.1 OH per nm²", "note": "This is one patch of 1.5 nm² of one glass, whose sites differ from each other and from other patches'. It has strained small rings, and hollows about 5 Å deep.", "slab's_band_edges_from_the_vacuum_eV": {"r²SCAN+rVV10": {"highest_filled": -8.15, "lowest_empty": -1.93}, "HSE06-D3(BJ)": {"highest_filled": -9.09, "lowest_empty": -1.75}}}}, "precursor_on_the_clean_surfaces": {"Ru(0001)": {"cell": "1.01 nm², 64 atoms before the gas, 3×3 k-points and 540 eV", "doubts": ["Some of these results are doubtful; see the notes after them."], "whole_molecule": "No adsorbed state in which it stays whole is given.", "fastest_reaction_by_r²SCAN+rVV10_at_400_C": {"equation": "MoOCl₄ → MoOCl₃* + Cl*", "doubts": ["Some of these results are doubtful; see the notes after them."], "sort": "scission of its Mo–Cl bond", "bader_charge_of_the_gas's_atoms_at_its_end_e": -1.12, "reaction_energy_eV": {"r²SCAN+rVV10": -5.67, "rev-vdW-DF2": -4.95, "optB88-vdW": -4.83, "spread": "0.84 eV (15%)"}, "vibrations": "calculated", "notes_on_the_results": {"doubts": ["No barrier was found on the path to its product, so its rate is an upper limit."]}}, "log10_rate_of_the_fastest_reaction_per_site_per_second": {"r²SCAN+rVV10": [4.2, 4.1, 4.1], "rev-vdW-DF2": [4.2, 4.1, 4.1], "optB88-vdW": [4.2, 4.1, 4.1], "spread": [0.0, 0.0, 0.0]}, "other_reactions": [{"equation": "MoOCl₄ → MoCl₄* + O*", "doubts": ["Some of these results are doubtful; see the notes after them."], "r²SCAN+rVV10": {"top_eV": -4.7, "reaction_energy_eV": -5.52}, "notes_on_the_results": {"doubts": ["One of its bonds parts where no saddle was located, so its saddle is that of another stage.", "A path with a saddle 0.14 eV lower was passed over, for its poorer product or its other stages.", "Its reaction energy is that of a lower form of the product, to which no way was calculated."]}}], "notes_on_the_results": {"doubts": ["No bound state of the whole molecule was found, as the poses that DFT relaxed reacted.", "The search for poses also met a reacted state (MoOCl₄ → MoOCl* + Cl* + Cl* + Cl*) at about -6.3 eV in r²SCAN+rVV10, below the bound molecule and every product on the surface that is given. No path to it is given, so the molecule may be held more firmly than these values and rates suggest."]}}, "SiO₂": {"cell": "1.45 nm², 101 atoms before the gas, 1×1 k-points and 540 eV", "whole_molecule": {"held_by": "1 bond between its Mo and the face's O and 1 hydrogen bond between its Cl and the face's H", "shortest_distances_Å": {"its Mo to the face's O": 2.42, "its Cl to the face's H": 2.36}, "its_most_stretched_bond": "Mo–Cl, by 4%", "bader_charge_of_the_bound_molecule_e": -0.02, "binding_energy_eV": {"r²SCAN+rVV10": -0.96, "rev-vdW-DF2": -0.78, "optB88-vdW": -0.95, "HSE06-D3(BJ)": -0.97, "ωB97M-V": -0.99, "spread": "0.21 eV (22%)"}, "vibrations": "calculated", "desorption": {"log10_prefactor_per_second_at_400_C": 17.2, "log10_rate_constant_per_second": {"r²SCAN+rVV10": [9.2, 11.0, 12.1], "rev-vdW-DF2": [10.9, 12.3, 13.2], "optB88-vdW": [9.3, 11.0, 12.1], "HSE06-D3(BJ)": [9.0, 10.9, 12.0], "ωB97M-V": [8.9, 10.7, 11.9], "spread": [2.0, 1.6, 1.3]}}}, "fastest_reaction_by_r²SCAN+rVV10_at_400_C": {"equation": "O–H* + MoOCl₄ → O–MoOCl₃* + HCl", "doubts": ["Some of these results are doubtful; see the notes after them."], "sort": "exchange of its Cl with the face's O–H", "lengths_at_its_top_Å": {"O–Mo, forming": 3.18}, "barrier_eV": {"r²SCAN+rVV10": 0.66, "rev-vdW-DF2": 0.58, "optB88-vdW": 0.61, "HSE06-D3(BJ)": 0.63, "ωB97M-V": 0.68, "spread": "0.10 eV (15%)"}, "top_eV": {"r²SCAN+rVV10": -0.3, "rev-vdW-DF2": -0.2, "optB88-vdW": -0.33, "HSE06-D3(BJ)": -0.34, "ωB97M-V": -0.31, "spread": "0.14 eV (47%)"}, "reaction_energy_with_the_by_product_in_the_gas_eV": {"r²SCAN+rVV10": 0.03, "rev-vdW-DF2": 0.08, "optB88-vdW": -0.03, "HSE06-D3(BJ)": -0.04, "ωB97M-V": -0.06, "spread": "0.14 eV"}, "the_same_with_the_product_settled_to_a_lower_form_which_the_rates_do_not_use_eV": {"r²SCAN+rVV10": -0.5, "rev-vdW-DF2": -0.35, "optB88-vdW": -0.5, "HSE06-D3(BJ)": -0.54, "ωB97M-V": -0.63, "spread": "0.28 eV (56%)"}, "desorption_barrier_of_the_by_product_eV": {"r²SCAN+rVV10": 0.5, "rev-vdW-DF2": 0.4, "optB88-vdW": 0.44, "HSE06-D3(BJ)": 0.42, "ωB97M-V": 0.36, "spread": "0.14 eV (28%)"}, "vibrations": "calculated", "log10_prefactor_per_second_at_400_C": 13.0, "notes_on_the_results": {"doubts": ["Its top is that of an earlier step, on the one way that DFT traced back from its path's start, and another way might be lower."]}}, "log10_rate_of_the_fastest_reaction_per_site_per_second": {"r²SCAN+rVV10": [1.4, 1.0, 0.8], "rev-vdW-DF2": [0.5, 0.3, 0.2], "optB88-vdW": [1.8, 1.3, 1.0], "HSE06-D3(BJ)": [1.9, 1.4, 1.1], "ωB97M-V": [1.6, 1.1, 0.9], "spread": [1.4, 1.1, 0.9]}, "other_reactions": [{"equation": "O–H* + MoOCl₄ → O–MoCl₄(OH)*", "doubts": ["Some of these results are doubtful; see the notes after them."], "r²SCAN+rVV10": {"top_eV": -0.11, "reaction_energy_eV": -0.13}, "notes_on_the_results": {"doubts": ["At 400 °C its product mostly falls back.", "Its product is only a shoulder just past the saddle, and no settled form of it was found."]}}]}}, "co_reactant_on_the_clean_surface": {"Ru(0001)": {"cell": "1.01 nm², 64 atoms before the gas, 3×3 k-points and 510 eV", "doubts": ["Some of these results are doubtful; see the notes after them."], "whole_molecule": {"held_by": "2 bonds between its H and the face's Ru", "shortest_distances_Å": {"its H to the face's Ru": 1.7}, "its_most_stretched_bond": "H–H, by 28%", "bader_charge_of_the_bound_molecule_e": -0.07, "binding_energy_eV": {"r²SCAN+rVV10": -0.68, "rev-vdW-DF2": -0.51, "optB88-vdW": -0.43, "spread": "0.25 eV (37%)"}, "vibrations": "calculated", "desorption": {"log10_prefactor_per_second_at_400_C": 14.5, "log10_rate_constant_per_second": {"r²SCAN+rVV10": [8.5, 9.9, 10.7], "rev-vdW-DF2": [10.2, 11.2, 11.8], "optB88-vdW": [11.0, 11.8, 12.3], "spread": [2.5, 1.9, 1.6]}}}, "fastest_reaction_by_r²SCAN+rVV10_at_400_C": {"equation": "H₂ → H* + H*", "doubts": ["Some of these results are doubtful; see the notes after them."], "sort": "scission of its H–H bond", "lengths_at_its_top_Å": {"H–H, parting": 1.17}, "bader_charge_of_the_gas's_atoms_at_its_end_e": -0.56, "barrier_eV": {"r²SCAN+rVV10": 0.02, "rev-vdW-DF2": 0.03, "optB88-vdW": 0.04, "spread": "0.02 eV"}, "top_eV": {"r²SCAN+rVV10": -0.66, "rev-vdW-DF2": -0.48, "optB88-vdW": -0.38, "spread": "0.28 eV (42%)"}, "reaction_energy_eV": {"r²SCAN+rVV10": -1.38, "rev-vdW-DF2": -1.17, "optB88-vdW": -1.04, "spread": "0.34 eV (25%)"}, "vibrations": "calculated", "notes_on_the_results": {"doubts": ["By r²SCAN+rVV10 at 400 °C its H could return within a second, so its rate holds only if that H is carried off."]}}, "log10_rate_of_the_fastest_reaction_per_site_per_second": {"r²SCAN+rVV10": [6.2, 6.2, 6.1], "rev-vdW-DF2": [6.2, 6.2, 6.1], "optB88-vdW": [6.2, 6.1, 6.1], "spread": [0.0, 0.1, 0.0]}, "notes_on_the_results": {"doubts": ["The bound molecule has a bond far longer than in the gas (H–H, by 28%), so it's only loosely called whole."]}}}, "co_reactant_on_what_the_precursor_leaves_at_250_C": {"SiO₂": {"the_fragment": "It's the product of O–H* + MoOCl₄ → O–MoOCl₃* + HCl. The fragment is taken as given. By r²SCAN+rVV10 at 250 °C and 10 Pa it forms at 10^1.4 s⁻¹ for each site. That first reaction has doubts of its own. An atom that is called the face's may be the fragment's.", "cell": "1.45 nm², 105 atoms before the gas, 1×1 k-points and 540 eV", "whole_molecule": {"held_by": "no bond or hydrogen bond, going by distances", "shortest_distances_Å": {"its H to the face's Cl": 3.47}, "bader_charge_of_the_bound_molecule_e": 0.0, "binding_energy_eV": {"r²SCAN+rVV10": -0.02, "rev-vdW-DF2": -0.02, "optB88-vdW": -0.03, "HSE06-D3(BJ)": -0.04, "ωB97M-V": -0.03, "spread": "0.02 eV"}, "vibrations": "calculated", "desorption": {"log10_prefactor_per_second_at_400_C": 11.1, "log10_rate_constant_per_second": {"r²SCAN+rVV10": [12.0, 11.8, 11.6], "rev-vdW-DF2": [11.9, 11.8, 11.6], "optB88-vdW": [11.9, 11.7, 11.6], "HSE06-D3(BJ)": [11.8, 11.7, 11.5], "ωB97M-V": [11.9, 11.7, 11.6], "spread": [0.2, 0.1, 0.1]}}}, "fastest_reaction_by_r²SCAN+rVV10_at_400_C": {"equation": "MoOCl₃* + H₂ → MoHOCl₂* + HCl", "sort": "transfer of its hydrogen to the fragment's Cl", "lengths_at_its_top_Å": {"H–H, parting": 0.79, "H–Cl, forming": 2.05, "Mo–H, forming": 2.06}, "barrier_eV": {"r²SCAN+rVV10": 1.24, "rev-vdW-DF2": 1.26, "optB88-vdW": 1.28, "HSE06-D3(BJ)": 1.26, "ωB97M-V": 1.21, "spread": "0.07 eV (6%)"}, "top_eV": {"r²SCAN+rVV10": 1.21, "rev-vdW-DF2": 1.24, "optB88-vdW": 1.25, "HSE06-D3(BJ)": 1.22, "ωB97M-V": 1.18, "spread": "0.07 eV (6%)"}, "reaction_energy_with_the_by_product_in_the_gas_eV": {"r²SCAN+rVV10": 1.04, "rev-vdW-DF2": 1.02, "optB88-vdW": 1.09, "HSE06-D3(BJ)": 0.84, "ωB97M-V": 0.74, "spread": "0.35 eV (34%)"}, "desorption_barrier_of_the_by_product_eV": {"r²SCAN+rVV10": 0.39, "rev-vdW-DF2": 0.35, "optB88-vdW": 0.45, "HSE06-D3(BJ)": 0.42, "ωB97M-V": 0.39, "spread": "0.10 eV (26%)"}, "vibrations": "calculated", "log10_prefactor_per_second_at_400_C": 8.9}, "log10_rate_of_the_fastest_reaction_per_site_per_second": {"r²SCAN+rVV10": [-8.8, -6.0, -4.2], "rev-vdW-DF2": [-9.0, -6.2, -4.3], "optB88-vdW": [-9.1, -6.2, -4.4], "HSE06-D3(BJ)": [-8.8, -6.0, -4.2], "ωB97M-V": [-8.5, -5.8, -4.0], "spread": [0.6, 0.4, 0.4]}, "other_reactions": [{"equation": "MoOCl₃* + H₂ → MoHCl₃(OH)*", "r²SCAN+rVV10": {"top_eV": 2.19, "reaction_energy_eV": 1.09}, "notes_on_the_results": {"doubts": ["At 400 °C its product mostly falls back."]}}]}}, "comparison": {"about": "These are calculated steps on ideal slabs, and no forecast of whether or where a film grows, even where the methods agree. A rule that we built on such steps called 22 of 50 published cases of selective deposition rightly (44%), where always saying “no selectivity” gets 25. What follows comes from the same states as the rates above. The precursor's uptake is how often an empty site gains it for at least a second. Where the bound molecule stays that long, every collision is assumed to count, less any that a calculated saddle before that state turns back. Otherwise it's the collisions times the chance of its likeliest reaction that leaves its central atom there. It has a range where a product can fall back or carry that atom off, or where the whole molecule, if it ignored its neighbours, would fill most sites but leaves within a second, as the further step that uses that state up takes a second or no time. Where r²SCAN+rVV10 has a by-product leave within that second, its calculated exit is the further step, and gives no range.", "log10_of_the_precursor's_uptake_on_Ru(0001)_over_that_on_SiO₂": {"r²SCAN+rVV10": [2.7, 3.1, 3.3], "rev-vdW-DF2": [3.6, 3.8, 3.8], "optB88-vdW": [2.4, 2.8, 3.0], "spread": [1.2, 1.0, 0.8]}, "at_400_C": "By r²SCAN+rVV10, on Ru(0001) the precursor is taken up by reacting (MoOCl₄ → MoOCl₃* + Cl*), at about 10^4 s⁻¹. On Ru(0001) DFT didn't search for a barrier on the way to that path's start, so the rate may be too high. On SiO₂ the precursor is taken up by reacting (O–H* + MoOCl₄ → O–MoOCl₃* + HCl), at about 10^1 s⁻¹. On SiO₂ that reaction may have an easier way than the one that is given, so the rate may be too low. Its calculated uptake is at least tenfold faster on Ru(0001) by all 3 methods. It's over 1 s⁻¹ on both by all 3 methods."}}